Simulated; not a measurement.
{"material": "amorphous SiO₂/largely crystalline HfO₂ with an oxide layer of 75% Be and 25% Mg", "family": "dipole layers between amorphous silica and largely crystalline hafnia", "design": {"dopant": "Be", "codopant": "Mg", "share": 25}, "added_cations_1e14_per_cm2": {"Be": 5.44, "Mg": 1.81}, "method": "Learned potentials made this structure. NEP89 quenched the two films, and PET-MAD relaxed them, and then, with every mass set to 25 u, melted the middle of the stack at 5000 K, held it at 3200 K for 4.5 ps, cooled it to 1400 K in 9 ps and then to 100 K, and relaxed it. r²SCAN at 500 eV (PAW, Γ point, dipole correction) then relaxed it for up to 12 steps, towards 0.12 eV/Å. Atoms tagged 0 stayed where the potentials put them, and those tagged 2 moved as one body. The undoped stacks' and crystalline oxides' values were calculated beforehand in the DFT code, with the same PAW files. A threshold shift is the vacuum step of a blank, which is the same stack with a layer of HfO₂, less this stack's.", "check_against_measurements": "This method missed its check: for six elements, differences between mean shifts were 0.32 V off, where 0.25 was allowed and predicting no change gives 0.44. That supports a large change's direction, and not its size. The other quantities are unchecked. No measured shift was compared for Be.", "limits": "There is no silicon channel, gate metal or fixed charge, and the layer was put at the interface by hand. The potentials have no explicit long-range electrostatics. PET-MAD's energies favour large dipoles more than r²SCAN's do, so it probably exaggerates differences between layers. The slab's free faces can set its gap. The melt's height is fixed by an assumed volume for each oxide, which the added thickness mostly repeats.", "note": "This is one small glass. Its step scatters from glass to glass by 0.6 to 1.2 V, depending on the layer, so only the mean of many is a prediction. A state's shares are as the DFT code divides it among the atoms, and another division would give other shares.", "zero_of_the_shifts": "The blank only adds HfO₂ to HfO₂, which should shift nothing, yet its vacuum step lies 0.26 ± 0.05 V from that of the stack with no layer, for an unknown cause. So the zero of these shifts is unsure by about that much, and those from the blank were mostly more negative than the measured ones.", "threshold_shift_of_all_cells_V": {"mean": 0.016, "standard_error": 0.08, "cells": 127, "mean_from_the_stack_with_no_layer": 0.277}, "r2SCAN": {"vacuum_step_hafnia_less_silica_eV": -2.75, "slab_gap_eV": 3.434, "highest_filled_state_shares": {"O": 0.95, "Si": 0.03, "Hf": 0.0, "Mg": 0.0, "Be": 0.01}, "lowest_empty_state_shares": {"O": 0.39, "Si": 0.0, "Hf": 0.6, "Mg": 0.0, "Be": 0.0}, "threshold_shift_V": 1.696, "largest_force_left_eV_per_angstrom": 0.093, "dopants": {"Be": {"effective_coordination_number": 3.06, "oxygen_bond_angstrom": 1.552, "share_of_its_oxygens_on_Si": 0.41, "share_of_its_oxygens_on_Hf": 0.76}, "Mg": {"effective_coordination_number": 4.78, "oxygen_bond_angstrom": 2.065, "share_of_its_oxygens_on_Si": 0.3, "share_of_its_oxygens_on_Hf": 1.0}}, "Si_O_Si_bridges": 40, "oxygens_on_one_Si": 16, "O_O_bonds": 0}, "structure_from_the_learned_potentials": {"cell_angstrom": [10.5, 10.5, 28.0], "elements": "O Si O O O Si Si Si Si O O Si O O Si O O Si O O O Si O O O O O Si Si Si O O O O O Si O Si O Si O O O Si Si O O O Si Si O O Si O Si O O O O O O Si O O Si O O O O O O Si Hf O O Hf O Hf O Hf O O Hf O Hf O O O O O Hf Hf Hf O O Hf O O O Hf O Hf O Hf O O O O Hf Hf Hf Hf O Hf O O O Hf O O O O O Hf O Hf O O O O Hf O O O O Hf O O O O O Hf O O O O Mg Be Mg O O O Be O Be Be Be O Be O", "tags": "0001011010000111101011011110001101000101110000011001111010000110010101112222112111222211111122212211222211112211122221122121221111122111212222111111111111111111", "positions_angstrom": [[9.705, 2.914, 5.38], [5.353, 4.503, 6.79], [2.316, 9.972, 5.904], [5.263, 4.011, 10.668], [0.91, 6.389, 7.72], [8.808, 3.244, 15.758], [5.437, 7.24, 15.029], [0.956, 6.766, 6.121], [9.77, 7.426, 11.927], [6.154, 0.969, 7.986], [7.594, 1.298, 5.818], [10.492, 2.656, 8.53], [0.578, 3.699, 7.434], [7.106, 8.683, 9.973], [3.746, 3.477, 10.049], [1.623, 7.228, 10.137], [1.97, 9.93, 10.268], [9.18, 1.547, 6.156], [7.647, 10.403, 11.763], [6.654, 5.392, 6.411], [9.925, 4.223, 16.514], [1.725, 8.558, 11.061], [1.204, 1.643, 8.908], [9.867, 0.589, 12.989], [5.335, 6.54, 16.526], [4.046, 7.514, 14.192], [8.365, 3.924, 14.385], [7.882, 5.614, 7.417], [3.874, 9.891, 6.441], [2.011, 6.292, 8.906], [9.218, 7.106, 10.409], [6.618, 6.198, 10.215], [5.508, 2.968, 6.274], [8.59, 4.774, 11.728], [10.183, 0.298, 5.807], [0.75, 9.684, 6.37], [4.953, 0.424, 5.738], [7.763, 7.262, 9.695], [9.308, 1.839, 7.755], [2.027, 3.591, 12.511], [9.935, 0.228, 10.251], [2.924, 2.906, 11.36], [0.666, 5.363, 5.298], [6.073, 1.426, 6.42], [3.725, 6.947, 6.603], [9.153, 5.271, 6.572], [5.13, 4.514, 8.412], [2.638, 4.75, 9.481], [9.569, 3.566, 11.309], [10.303, 4.247, 6.113], [4.221, 5.457, 6.146], [10.055, 3.584, 9.757], [0.807, 0.126, 9.357], [9.28, 9.855, 15.256], [6.26, 4.745, 9.587], [3.804, 10.355, 8.005], [8.664, 2.233, 11.406], [2.442, 7.147, 5.667], [4.506, 8.368, 6.366], [0.769, 9.697, 8.003], [0.193, 8.203, 5.904], [6.418, 9.544, 11.156], [5.588, 8.766, 12.276], [7.91, 7.113, 8.067], [4.909, 0.551, 8.955], [8.411, 7.642, 12.789], [7.689, 4.542, 8.638], [4.152, 2.067, 9.273], [3.37, 6.848, 8.2], [5.314, 10.426, 10.345], [9.433, 1.779, 15.54], [9.078, 0.682, 11.613], [0.904, 6.536, 22.264], [0.896, 2.534, 20.696], [0.904, 5.059, 20.88], [4.402, 1.282, 22.276], [4.804, 0.904, 17.447], [2.079, 6.72, 13.649], [2.654, 5.385, 22.696], [0.876, 2.625, 18.345], [8.751, 6.572, 15.103], [0.289, 8.682, 11.796], [6.152, 3.945, 21.17], [6.154, 0.133, 22.702], [0.901, 1.278, 22.275], [7.9, 10.312, 20.881], [0.914, 9.427, 17.349], [2.566, 3.839, 19.032], [2.775, 8.893, 19.076], [0.033, 6.33, 17.812], [6.278, 4.835, 17.49], [4.253, 2.487, 18.56], [7.903, 6.534, 22.266], [4.399, 7.782, 20.688], [0.902, 10.314, 20.874], [9.388, 10.17, 17.206], [2.651, 2.575, 22.65], [7.898, 2.535, 20.69], [0.436, 3.511, 12.198], [2.815, 10.295, 17.233], [6.155, 7.825, 22.644], [7.902, 1.283, 22.274], [4.403, 10.31, 20.887], [2.652, 3.943, 21.174], [5.978, 6.298, 18.946], [6.119, 3.439, 19.008], [6.13, 8.898, 18.908], [1.096, 7.696, 15.123], [6.152, 9.197, 21.172], [9.651, 9.199, 21.16], [7.78, 7.472, 18.666], [0.037, 6.237, 15.795], [9.594, 8.716, 19.015], [4.403, 6.53, 22.271], [2.646, 7.828, 22.641], [9.645, 2.579, 22.652], [7.898, 7.785, 20.681], [1.025, 7.867, 18.609], [8.126, 5.682, 17.886], [9.653, 5.39, 22.694], [4.402, 5.058, 20.881], [7.569, 0.601, 17.61], [9.653, 7.83, 22.631], [4.402, 7.542, 18.512], [4.399, 2.531, 20.691], [2.651, 9.196, 21.166], [2.157, 2.863, 14.024], [1.68, 5.259, 15.158], [7.54, 3.305, 16.816], [7.94, 8.602, 17.063], [8.005, 5.621, 13.449], [9.654, 0.135, 22.692], [6.153, 5.383, 22.694], [9.782, 3.853, 19.036], [6.235, 6.176, 14.102], [6.162, 9.824, 17.038], [2.648, 0.133, 22.695], [2.757, 6.415, 18.23], [7.902, 5.062, 20.879], [0.905, 7.784, 20.677], [6.149, 2.576, 22.645], [9.65, 3.947, 21.175], [9.975, 1.276, 18.316], [0.165, 6.382, 12.814], [2.537, 0.405, 15.45], [4.265, 8.888, 17.007], [8.054, 2.287, 18.623], [9.538, 4.96, 17.95], [8.163, 8.431, 14.626], [4.29, 4.147, 17.338], [6.225, 8.697, 15.204], [1.715, 2.776, 16.429], [9.56, 0.641, 14.447], [2.49, 1.308, 18.574], [2.124, 1.786, 15.183], [3.106, 4.926, 18.05], [1.81, 3.786, 15.258], [2.602, 5.082, 12.698], [4.285, 8.305, 12.799], [2.818, 8.217, 12.216]]}, "structure_after_r2SCAN": {"cell_angstrom": [10.5, 10.5, 28.0], "elements": "O Si O O O Si Si Si Si O O Si O O Si O O Si O O O Si O O O O O Si Si Si O O O O O Si O Si O Si O O O Si Si O O O Si Si O O Si O Si O O O O O O Si O O Si O O O O O O Si Hf O O Hf O Hf O Hf O O Hf O Hf O O O O O Hf Hf Hf O O Hf O O O Hf O Hf O Hf O O O O Hf Hf Hf Hf O Hf O O O Hf O O O O O Hf O Hf O O O O Hf O O O O Hf O O O O O Hf O O O O Mg Be Mg O O O Be O Be Be Be O Be O", "tags": "0001011010000111101011011110001101000101110000011001111010000110010101112222112111222211111122212211222211112211122221122121221111122111212222111111111111111111", "positions_angstrom": [[9.705, 2.914, 5.38], [5.353, 4.503, 6.79], [2.316, 9.972, 5.904], [5.271, 3.982, 10.66], [0.91, 6.389, 7.72], [8.743, 3.036, 15.665], [5.381, 7.063, 14.972], [0.956, 6.766, 6.121], [9.752, 7.312, 11.875], [6.154, 0.969, 7.986], [7.594, 1.298, 5.818], [10.492, 2.656, 8.53], [0.578, 3.699, 7.434], [7.105, 8.646, 10.007], [3.752, 3.47, 10.014], [1.618, 7.212, 10.146], [1.933, 9.915, 10.305], [9.18, 1.547, 6.156], [7.632, 10.351, 11.788], [6.654, 5.392, 6.411], [9.877, 3.968, 16.461], [1.663, 8.535, 11.081], [1.204, 1.643, 8.908], [9.887, 0.471, 12.962], [5.287, 6.334, 16.464], [3.999, 7.42, 14.174], [8.303, 3.767, 14.318], [7.882, 5.614, 7.417], [3.874, 9.891, 6.441], [2.011, 6.292, 8.906], [9.215, 7.008, 10.361], [6.61, 6.17, 10.228], [5.508, 2.968, 6.274], [8.612, 4.703, 11.702], [10.183, 0.298, 5.807], [0.75, 9.684, 6.37], [4.953, 0.424, 5.738], [7.751, 7.23, 9.688], [9.308, 1.839, 7.755], [2.055, 3.491, 12.485], [9.912, 0.199, 10.221], [2.927, 2.85, 11.306], [0.666, 5.363, 5.298], [6.073, 1.426, 6.42], [3.725, 6.947, 6.603], [9.153, 5.271, 6.572], [5.13, 4.514, 8.412], [2.649, 4.74, 9.482], [9.598, 3.492, 11.312], [10.303, 4.247, 6.113], [4.221, 5.457, 6.146], [10.068, 3.565, 9.77], [0.802, 0.12, 9.35], [9.274, 9.648, 15.198], [6.262, 4.725, 9.579], [3.804, 10.355, 8.005], [8.688, 2.169, 11.428], [2.442, 7.147, 5.667], [4.506, 8.368, 6.366], [0.769, 9.697, 8.003], [0.193, 8.203, 5.904], [6.388, 9.512, 11.167], [5.523, 8.744, 12.276], [7.91, 7.113, 8.067], [4.909, 0.551, 8.955], [8.377, 7.461, 12.736], [7.689, 4.542, 8.638], [4.16, 2.063, 9.244], [3.37, 6.848, 8.2], [5.321, 10.419, 10.343], [9.378, 1.584, 15.464], [9.076, 0.606, 11.599], [0.869, 6.231, 22.178], [0.861, 2.229, 20.61], [0.869, 4.754, 20.794], [4.367, 0.977, 22.191], [4.776, 0.655, 17.398], [2.066, 6.598, 13.648], [2.619, 5.08, 22.61], [0.828, 2.391, 18.237], [8.705, 6.381, 15.013], [0.193, 8.628, 11.755], [6.116, 3.64, 21.084], [6.119, -0.171, 22.617], [0.865, 0.974, 22.19], [7.865, 10.008, 20.796], [0.886, 9.206, 17.312], [2.521, 3.589, 18.947], [2.75, 8.613, 18.996], [-0.03, 6.07, 17.762], [6.224, 4.588, 17.399], [4.21, 2.235, 18.468], [7.867, 6.23, 22.181], [4.364, 7.478, 20.603], [0.867, 10.009, 20.789], [9.367, 9.907, 17.152], [2.616, 2.271, 22.565], [7.862, 2.23, 20.605], [0.45, 3.445, 12.224], [2.784, 10.051, 17.148], [6.12, 7.52, 22.558], [7.866, 0.979, 22.189], [4.368, 10.005, 20.802], [2.617, 3.639, 21.089], [5.941, 6.025, 18.865], [6.079, 3.174, 18.922], [6.099, 8.617, 18.833], [1.077, 7.461, 15.217], [6.117, 8.892, 21.086], [9.616, 8.895, 21.075], [7.749, 7.206, 18.576], [-0.03, 5.977, 15.735], [9.561, 8.449, 18.944], [4.368, 6.225, 22.186], [2.611, 7.523, 22.556], [9.609, 2.275, 22.567], [7.863, 7.48, 20.596], [0.999, 7.603, 18.513], [8.075, 5.413, 17.798], [9.618, 5.085, 22.608], [4.366, 4.754, 20.795], [7.547, 0.34, 17.578], [9.617, 7.526, 22.546], [4.363, 7.272, 18.409], [4.364, 2.226, 20.605], [2.616, 8.891, 21.081], [2.204, 2.676, 13.955], [1.616, 5.035, 15.097], [7.472, 3.063, 16.719], [7.916, 8.35, 16.991], [7.894, 5.465, 13.384], [9.618, -0.169, 22.606], [6.117, 5.079, 22.609], [9.721, 3.594, 18.962], [6.113, 5.973, 14.029], [6.136, 9.588, 16.98], [2.612, -0.172, 22.609], [2.715, 6.146, 18.132], [7.866, 4.758, 20.793], [0.869, 7.48, 20.592], [6.114, 2.271, 22.56], [9.615, 3.642, 21.09], [9.952, 1.032, 18.227], [0.224, 6.33, 12.754], [2.525, 0.198, 15.384], [4.24, 8.655, 16.936], [8.016, 2.042, 18.529], [9.483, 4.702, 17.873], [8.142, 8.254, 14.546], [4.246, 3.899, 17.248], [6.215, 8.484, 15.15], [1.702, 2.561, 16.342], [9.554, 0.452, 14.405], [2.441, 1.069, 18.471], [2.129, 1.582, 15.089], [3.051, 4.658, 17.941], [1.825, 3.576, 15.181], [2.647, 4.973, 12.726], [4.211, 8.273, 12.793], [2.733, 8.184, 12.261]]}, "run_times": ["melt and quench of 2 cells with the learned potential PET-MAD, 64 runs (160 atoms): 1,995 to 9,053 s each on 4 vCPUs (AMD EPYC, Intel Xeon).", "r²SCAN relaxation, 128 runs (160 atoms): 138 to 1,126 s each on 16 vCPUs (AMD EPYC, Intel Xeon).", "HSE06 single point, 4 runs (160 atoms): 583 to 738 s each on 16 vCPUs (Intel Xeon)."]}